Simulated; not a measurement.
{"formula": "BiZrO4", "space_group": "P-1", "property": "electronic permittivity and Born charges", "method": {"name": "HSE06 perturbation theory, with the ions held, on the structure from r²SCAN", "program": "dft", "known_error": "In our tests of HSE06 on 19 crystals without moments, the electronic permittivity was typically 2% from the measured one, and at worst 35% too low."}, "notes": ["The indices and the reflectance, at normal incidence, hold well below the gap and above the vibrations, and the polarisability is by Clausius and Mossotti's relation. A single permittivity is a mean over directions, and the single index and the reflectance follow from the mean electronic permittivity. The principal indices are listed lowest first, and the birefringence is their spread.", "Tensors have x along a and y in the plane of a and b, and a Born tensor is that of the atom at its site's listed position, with a row for each direction of the field. An element's sites are numbered in the structure's order.", "The structure's stability wasn't tested in HSE06.", "The values leave out spin–orbit coupling.", "The remaining notes are on the crystal's structure and ground state.", "The gap in r²SCAN is typically 20 to 30% too narrow, by our tests."], "caution": "Some of these results are doubtful; see the notes after them.", "structure": {"cell": {"a": 5.372, "b": 7.734, "c": 7.728, "alpha": 95.27, "beta": 88.66, "gamma": 94.99}, "sites": [["Bi", "2i", 0.2242, 0.3334, 0.1807], ["Bi", "2i", 0.2492, 0.8669, 0.1423], ["Zr", "2i", 0.2647, 0.3551, 0.6748], ["Zr", "2i", 0.3023, 0.8412, 0.6083], ["O", "2i", -0.0032, 0.0981, 0.2158], ["O", "2i", 0.0595, 0.7931, 0.4032], ["O", "2i", 0.1145, 0.3084, 0.9236], ["O", "2i", 0.1038, 0.5868, 0.6895], ["O", "2i", 0.4447, 0.1005, 0.6409], ["O", "2i", 0.4191, 0.3391, 0.426], ["O", "2i", 0.4048, 0.5802, 0.1799], ["O", "2i", 0.4972, 0.8377, 0.8648]], "relaxed_in": "r²SCAN", "starting_structure": "a calculated one from the Materials Project"}, "values": {"electronic_permittivity": 5.21, "refractive_index": 2.28, "principal_refractive_indices": [2.235, 2.285, 2.326], "birefringence": 0.092, "reflectance_below_the_gap": 0.153, "electronic_polarisability_Å3_per_formula_unit": 11.1, "electronic_permittivity_tensor": [[5.31, 0.11, -0.01], [0.11, 5.26, 0.11], [-0.01, 0.11, 5.05]], "born_charges_e": [{"site": "Bi1", "mean": 5.15, "tensor": [[4.98, 0.1, 0.35], [-0.03, 5.14, 0.1], [0.41, 0.21, 5.33]]}, {"site": "Bi2", "mean": 4.94, "tensor": [[4.96, 0.22, -0.29], [0.03, 5.34, 0.15], [0.01, 0.09, 4.52]]}, {"site": "Zr1", "mean": 5.87, "tensor": [[6.3, -0.23, -0.01], [0.43, 5.54, 0.54], [-0.66, 0.15, 5.78]]}, {"site": "Zr2", "mean": 5.38, "tensor": [[5.67, 0.44, 0.21], [0.45, 4.81, 0.04], [0.24, 0.26, 5.66]]}, {"site": "O1", "mean": -2.57, "tensor": [[-3.07, 0.49, 0.93], [0.65, -2.58, -0.34], [0.9, -0.18, -2.07]]}, {"site": "O2", "mean": -2.94, "tensor": [[-3.36, -1.12, -0.7], [-1.02, -1.81, -0.06], [-1.01, -0.05, -3.65]]}, {"site": "O3", "mean": -2.61, "tensor": [[-2.46, -0.77, -0.29], [-0.86, -1.75, 0.25], [-0.27, 0.01, -3.63]]}, {"site": "O4", "mean": -2.55, "tensor": [[-2.63, 0.74, 0.54], [0.74, -3.5, -0.08], [0.5, -0.07, -1.53]]}, {"site": "O5", "mean": -2.85, "tensor": [[-2.56, -0.33, -0.46], [-0.3, -3.57, -0.3], [-0.33, -0.21, -2.42]]}, {"site": "O6", "mean": -2.71, "tensor": [[-2.61, 0.58, 0.42], [0.55, -1.92, 0.1], [0.37, -0.02, -3.61]]}, {"site": "O7", "mean": -2.55, "tensor": [[-2.69, -0.29, -0.8], [-0.66, -3.35, -0.3], [-0.55, -0.14, -1.6]]}, {"site": "O8", "mean": -2.56, "tensor": [[-2.53, 0.15, 0.11], [0.01, -2.36, -0.12], [0.41, -0.05, -2.79]]}]}, "ground_state": {"method": "r²SCAN", "program": "dft", "energy_above_hull_meV_per_atom": 44, "magnetic_order": "none"}, "notes_on_the_results": {"notes": ["Where the gap without exact exchange is narrow or closed, as it is here, HSE06's electronic permittivity can be far off. In our test on PbS, as HSE06 relaxed it, it was 24% too low.", "The remaining notes are on the crystal's structure and ground state.", "The crystal's relaxation moved far from the starting structure.", "Learned potentials relaxed some other structures of this formula and put them higher, and DFT didn't calculate them, so one may still be lower."]}, "run_times": {"this_property": ["HSE06 single point (24 atoms, 36 k-points): 47 s on 16 vCPUs (Intel Xeon).", "HSE06 DFPT permittivity and Born charges with their ground state (24 atoms, 36 k-points, further k-points of its own for the field's response): 2.1 min on 32 vCPUs (AMD EPYC).", "Together these used 79 vCPU-minutes."]}}